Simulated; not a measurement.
{"formula": "AgCuIn2S4", "space_group": "I-42m", "property": "orbital make-up of the electronic states", "method": {"name": "r²SCAN, with Löwdin's projections of the states", "program": "our DFT code", "known_error": "In our tests on 61 crystals, our DFT code and VASP agreed within 0.05 eV on a centre and 1 point on a share nine times in ten, but another choice of orbitals often changes a share by 10 to 60% of itself, and typically moves a centre by 0.1 eV, or by 0.3 for an early metal's d and 0.7 for a metal's p."}, "notes": ["Our DFT code projects the states on free atoms' orbitals, made orthogonal by Löwdin's method, and our own script averages over energy, so counts and shares are approximate.", "A shell's centre is the mean energy of the middle 80% of its filled states, over all its element's atoms, and its marks are the means around their 10% and 90% points. Its count includes its share of the bonds, so a formally empty shell has one too.", "Energies are from the valence-band top, and states are counted down to −12 eV, or −17 for In 5s, In 5p and S 3p. A shell may have gaps between its marks, so its centre is a mean and needn't be a level. Weight in a distant band can pull a mark far out, and the centre too.", "The shares of the highest filled and the lowest empty state are means over any states that are degenerate with them. Those within 0.3 eV can differ, since a flatter band nearby can outweigh that state.", "These states are calculated without spin–orbit coupling, which would split In 5p.", "The remaining notes are on the crystal's structure and ground state.", "r²SCAN puts Cu's and Ag's filled d levels too high, so such a compound's gap is typically 0.6 to 1.1 eV too narrow, and can close."], "caution": "Some of these results are doubtful; see the notes after them.", "values": {"filled_shells": {"Ag 4d": {"electrons_per_atom": 9.8, "centre_eV": -3.45, "lower_mark_eV": -4.7, "upper_mark_eV": -1.8}, "Cu 3d": {"electrons_per_atom": 9.7, "centre_eV": -1.52, "lower_mark_eV": -3.6, "upper_mark_eV": -0.5}, "In 5s": {"electrons_per_atom": 1.0, "centre_eV": -7.06, "lower_mark_eV": -13.7, "upper_mark_eV": -3.4}, "In 5p": {"electrons_per_atom": 1.5, "centre_eV": null, "lower_mark_eV": null, "upper_mark_eV": -2.1}, "S 3p": {"electrons_per_atom": 4.8, "centre_eV": -3.7, "lower_mark_eV": -6.0, "upper_mark_eV": -1.0}}, "shares_within_0.3_eV_of_the_valence_band_top_percent": {"S 3p": 46, "Cu 3d": 42, "Ag 4d": 7, "In 5p": 1, "the rest": 3}, "shares_within_0.3_eV_of_the_conduction_band_bottom_percent": {"In 5s": 31, "S 3p": 22, "Cu 3d": 6, "Ag 4d": 1, "the rest": 40}, "shares_of_the_highest_filled_state_percent": {"S 3p": 51, "Cu 3d": 38, "Ag 4d": 8, "the rest": 2}, "shares_of_the_lowest_empty_state_percent": {"In 5s": 35, "S 3p": 12, "Cu 3d": 3, "the rest": 50}}, "structure": {"cell": {"a": 5.681, "c": 11.296}, "sites": [["Ag", "2a", 0, 0, 0], ["Cu", "2b", 0, 0, 0.5], ["In", "4d", 0, 0.5, 0.25], ["S", "8i", 0.2316, 0.2316, 0.3803]], "relaxed_in": "r²SCAN", "starting_structure": "a calculated one from the Alexandria database"}, "ground_state": {"method": "r²SCAN", "program": "our DFT code", "energy_above_hull_meV_per_atom": 6, "magnetic_order": "none"}, "notes_on_the_results": {"notes": ["Part of In 5p lies far down, among the s bands, which pull its lower mark down to −13.6 eV, and can pull its centre too, which comes out at −6.48 eV, so neither is given as a value.", "At the conduction-band bottom the band is so light that few k-points lie near it, so the shares within 0.3 eV of it may be off by 10 points.", "The rest of the states lies in shells that aren't named, such as most elements' outer s, or in no orbital, as between the atoms. At the conduction-band bottom it is so large that the named shells are a poor description. Most metals' empty p shells aren't projected on, so their neighbours' counts and shares take in part of that weight."]}, "run_times": {"this_property": ["Our DFT code, r²SCAN single point with density of states (8 atoms, 6×6×6 k-mesh, 11×11×11 k-mesh for the density of states): 27 s on 16 vCPUs (AMD EPYC)."]}}